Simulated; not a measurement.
{"formula": "Pd9Cu2Zn", "space_group": "P4/mmm", "property": "relaxed structure and formation energy", "method": {"name": "r²SCAN", "program": "dft", "known_error": "On alloys and other crystals with few anions or none in our tests, it missed measured formation enthalpies by 0.05 eV per atom and volumes by 1.5% on average. Its competing phases and elements may have used any of our builds. Put on one zero, their energies agreed within 0.13 meV per atom in nine of ten, but about one magnetic run in fifty ended in another state."}, "notes": ["A learned potential took the relaxation's first steps, and DFT finished it. No distortion of lower symmetry was looked for, except any that an order of spins or orbitals brings, so the crystal may be unstable against one.", "The hull is built from a list of measured and predicted phases of these elements, in the same method. Most of those were relaxed by a learned potential and then loosely by DFT, which in a few left the potential's cell as it was.", "In our tests the cohesive energies of 22 transition metals missed by 0.4 eV per atom on average, and a compound carries its elements' errors in proportion.", "The states at the Fermi level are averaged over about 0.1 eV.", "A label such as Pd1 counts that element's sites, in the structure's order.", "The formation energy is relative to fcc Pd (ferromagnetic in r²SCAN, unlike the real metal; the moments lower that metal by about 10 meV per Pd atom), fcc Cu and hcp Zn.", "Our list of phases has no other structure of this formula, so none was compared."], "structure": {"cell": {"a": 3.848, "c": 11.552}, "sites": [["Pd", "1a", 0, 0, 0], ["Pd", "2e", 0, 0.5, 0.5], ["Pd", "2g", 0, 0, 0.3345], ["Pd", "4i", 0, 0.5, 0.1684], ["Cu", "2h", 0.5, 0.5, 0.3342], ["Zn", "1c", 0.5, 0.5, 0]], "relaxed_in": "r²SCAN", "before_relaxation": {"source": "a calculated one from the Alexandria database", "space_group": "P4/mmm", "cell": {"a": 3.899, "c": 11.698}, "sites": [["Pd", "1a", 0, 0, 0], ["Pd", "2e", 0, 0.5, 0.5], ["Pd", "2g", 0, 0, 0.3345], ["Pd", "4i", 0, 0.5, 0.1683], ["Cu", "2h", 0.5, 0.5, 0.334], ["Zn", "1c", 0.5, 0.5, 0]]}}, "values": {"formation_energy_eV_per_atom": -0.149, "energy_above_hull_meV_per_atom": 19, "cohesive_energy_eV_per_atom": 4.0, "band_gap_eV": 0.0, "states_at_fermi_level_per_eV_per_atom": 1.01, "unenhanced_sommerfeld_coefficient_mJ_per_K2_per_mol_of_atoms": 2.39, "density_g_per_cm3": 11.17, "volume_Å3_per_atom": 14.26, "magnetic_order": "none", "dimensions_of_bonding": 3, "is_polar": false, "nearest_neighbours_Å": {"Pd–Cu": 2.71, "Pd–Pd": 2.71, "Pd–Zn": 2.72}, "neighbours": {"Pd1": "4 Zn at 2.72 Å and 8 Pd at 2.74 Å [cuboctahedron]", "Pd2": "8 Pd (4 at 2.71 and 4 at 2.72 Å) and 4 Cu at 2.71 Å [cuboctahedron]", "Pd3": "8 Pd (4 at 2.71 and 4 at 2.72 Å) and 4 Cu at 2.72 Å [cuboctahedron]", "Pd4": "2 Cu at 2.72 Å, 8 Pd (6 at 2.72 and 2 at 2.74 Å) and 2 Zn at 2.74 Å [cuboctahedron]", "Cu": "12 Pd (4 at 2.71 and 8 at 2.72 Å) [cuboctahedron]", "Zn": "12 Pd (4 at 2.72 and 8 at 2.74 Å) [cuboctahedron]"}, "shortest_distances_of_other_pairs_Å": {"Cu–Cu": 3.83, "Zn–Zn": 3.85, "Cu–Zn": 3.86}, "lowest_mixture_of_other_formulas": [{"formula": "Pd4Cu3Zn", "space_group": "I4/mmm", "share_of_atoms": 0.444, "formation_energy_eV_per_atom": -0.286, "structure_is_from": "Alexandria"}, {"formula": "Pd", "share_of_atoms": 0.306}, {"formula": "Pd8Zn", "space_group": "I4/mmm", "share_of_atoms": 0.25, "formation_energy_eV_per_atom": -0.166, "structure_is_from": "OQMD"}], "energy_above_that_mixture_meV_per_atom": 19}, "notes_on_the_results": {"notes": ["No lower state came from starting with parallel or opposed spins. The first, coarse run had moments, which died in the relaxation."]}, "run_times": {"relaxation_and_ground_state": ["The learned potential PET-MAD, first guess at the structure, which DFT may not use (12 atoms): 10 s on 4 vCPUs (Intel Xeon).", "r²SCAN single point, 14 runs (12 atoms): from 11 s (50 k-points, spin-polarised) to 59 s (243 k-points, spin-polarised, light settings) on 4 vCPUs (AMD EPYC), summing to 5.6 min.", "r²SCAN relaxation, 3 runs (12 atoms): from 16 s (486 k-points, 4 steps) to 29 s (256 k-points, spin-polarised, 4 steps) on 16 vCPUs (AMD EPYC), summing to 69 s.", "r²SCAN single point with band energies (12 atoms, 256 k-points, bands at 126 k-points): 11 s on 16 vCPUs (AMD EPYC).", "Together these used 44 vCPU-minutes."]}}